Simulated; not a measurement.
{"series": "The cleavage of Co2Si-type crystals on (0 0 1)", "what_changes": "the crystal", "about": "These values are gathered from the members' own records, and the series may have further members that aren't given here. A pair of members is compared in the methods that have both. The methods disagree on it if two put it in opposite orders, each by more than any stated margin, and it's otherwise too close to tell if one is within that margin. Signs are counted likewise. A percentage is null where the mean size is within the margin. Agreement between methods doesn't show that they're right.", "quantities": [{"quantity": "the lowest relaxed work of separation, in J/m²", "methods_and_checks": ["The work of separation is the energy to part the crystal at a cut, per unit area, and so is the sum of the two new faces' energies. The rigid one moves the two sides apart with no atom relaxed, and the traction is its slope with the opening. r²SCAN relaxed a member in VASP 6.6.1 (a patched build), and any other functional is a single point on its structures, strained to its own lattice but for HSE06 and r²SCAN+rVV10. The main method missed its check against published measurements, most of them taken from abstracts or at second hand: Griffith's toughness was off by 64% (1.3 MPa√m) at the median of 12 measured planes of metallic crystals, and too low in 9, as plastic flow adds to the real one, and the order was right in 60% of the pairs whose measurements differ by over 30%. The plane of lowest toughness was one that is seen to cleave most readily in 36 of 47 crystals."], "members": [{"member": "Ni2Si", "note": "No wider cell was searched.", "r2SCAN": 4.45, "PBEsol": 4.72, "RPBE": 3.53, "r2SCAN+rVV10": 5.12}, {"member": "Rh2Si", "note": "No wider cell was searched. From either of two starts, a single point for PBEsol's value kept under half the moments of the state that it repeats, so it may be another magnetic state's. From either of two starts, a single point for RPBE's value kept under half the moments of the state that it repeats, so it may be another magnetic state's. r²SCAN gave the host's atoms at the faces moments of up to 0.31 μB, though the crystal isn't a magnet. It tends to overstate metals' magnetism.", "r2SCAN": 4.51, "PBEsol": 5.04, "RPBE": 3.67, "r2SCAN+rVV10": 5.23}], "agreement": {"margin": 0.03, "all methods": {"on_each_member's_sign": {"agree": 2, "disagree": 0}, "on_each_pair's_order": {"agree": 1, "disagree": 0}}, "PBEsol against r2SCAN": {"on_each_member's_sign": {"agree": 2, "disagree": 0}, "on_each_pair's_order": {"agree": 1, "disagree": 0}, "mean_difference": 0.4, "mean_absolute_difference_as_percent_of_the_mean_size": 8.9, "mean_absolute_difference_in_changes_between_members_as_percent_of_their_mean_size": 433.3}, "RPBE against r2SCAN": {"on_each_member's_sign": {"agree": 2, "disagree": 0}, "on_each_pair's_order": {"agree": 1, "disagree": 0}, "mean_difference": -0.88, "mean_absolute_difference_as_percent_of_the_mean_size": 19.6, "mean_absolute_difference_in_changes_between_members_as_percent_of_their_mean_size": 133.3}, "r2SCAN+rVV10 against r2SCAN": {"on_each_member's_sign": {"agree": 2, "disagree": 0}, "on_each_pair's_order": {"agree": 1, "disagree": 0}, "mean_difference": 0.695, "mean_absolute_difference_as_percent_of_the_mean_size": 15.5, "mean_absolute_difference_in_changes_between_members_as_percent_of_their_mean_size": 83.3}}}, {"quantity": "the rigid work of separation, in J/m²", "methods_and_checks": ["The work of separation is the energy to part the crystal at a cut, per unit area, and so is the sum of the two new faces' energies. The rigid one moves the two sides apart with no atom relaxed, and the traction is its slope with the opening. r²SCAN relaxed a member in VASP 6.6.1 (a patched build), and any other functional is a single point on its structures, strained to its own lattice but for HSE06 and r²SCAN+rVV10. The main method missed its check against published measurements, most of them taken from abstracts or at second hand: Griffith's toughness was off by 64% (1.3 MPa√m) at the median of 12 measured planes of metallic crystals, and too low in 9, as plastic flow adds to the real one, and the order was right in 60% of the pairs whose measurements differ by over 30%. The plane of lowest toughness was one that is seen to cleave most readily in 36 of 47 crystals."], "members": [{"member": "Ni2Si", "note": "No wider cell was searched.", "r2SCAN": 4.72, "PBEsol": 4.98, "RPBE": 3.75, "r2SCAN+rVV10": 5.39}, {"member": "Rh2Si", "note": "No wider cell was searched. From either of two starts, a single point for PBEsol's value kept under half the moments of the state that it repeats, so it may be another magnetic state's. From either of two starts, a single point for RPBE's value kept under half the moments of the state that it repeats, so it may be another magnetic state's. r²SCAN gave the host's atoms at the faces moments of up to 0.31 μB, though the crystal isn't a magnet. It tends to overstate metals' magnetism.", "r2SCAN": 4.76, "PBEsol": 5.24, "RPBE": 3.92, "r2SCAN+rVV10": 5.49}], "agreement": {"margin": 0.03, "all methods": {"on_each_member's_sign": {"agree": 2, "disagree": 0}, "on_each_pair's_order": {"agree": 1, "disagree": 0}}, "PBEsol against r2SCAN": {"on_each_member's_sign": {"agree": 2, "disagree": 0}, "on_each_pair's_order": {"agree": 1, "disagree": 0}, "mean_difference": 0.37, "mean_absolute_difference_as_percent_of_the_mean_size": 7.8, "mean_absolute_difference_in_changes_between_members_as_percent_of_their_mean_size": 550.0}, "RPBE against r2SCAN": {"on_each_member's_sign": {"agree": 2, "disagree": 0}, "on_each_pair's_order": {"agree": 1, "disagree": 0}, "mean_difference": -0.905, "mean_absolute_difference_as_percent_of_the_mean_size": 19.1, "mean_absolute_difference_in_changes_between_members_as_percent_of_their_mean_size": 325.0}, "r2SCAN+rVV10 against r2SCAN": {"on_each_member's_sign": {"agree": 2, "disagree": 0}, "on_each_pair's_order": {"agree": 1, "disagree": 0}, "mean_difference": 0.7, "mean_absolute_difference_as_percent_of_the_mean_size": 14.8, "mean_absolute_difference_in_changes_between_members_as_percent_of_their_mean_size": 150.0}}}, {"quantity": "the peak of the rigid traction, in GPa", "methods_and_checks": ["The work of separation is the energy to part the crystal at a cut, per unit area, and so is the sum of the two new faces' energies. The rigid one moves the two sides apart with no atom relaxed, and the traction is its slope with the opening. r²SCAN relaxed a member in VASP 6.6.1 (a patched build), and any other functional is a single point on its structures, strained to its own lattice but for HSE06 and r²SCAN+rVV10. The main method missed its check against published measurements, most of them taken from abstracts or at second hand: Griffith's toughness was off by 64% (1.3 MPa√m) at the median of 12 measured planes of metallic crystals, and too low in 9, as plastic flow adds to the real one, and the order was right in 60% of the pairs whose measurements differ by over 30%. The plane of lowest toughness was one that is seen to cleave most readily in 36 of 47 crystals."], "members": [{"member": "Ni2Si", "note": "No wider cell was searched.", "r2SCAN": 31.1, "PBEsol": 32.5, "RPBE": 26.3, "r2SCAN+rVV10": 32.8}, {"member": "Rh2Si", "note": "No wider cell was searched. From either of two starts, a single point for PBEsol's value kept under half the moments of the state that it repeats, so it may be another magnetic state's. From either of two starts, a single point for RPBE's value kept under half the moments of the state that it repeats, so it may be another magnetic state's. r²SCAN gave the host's atoms at the faces moments of up to 0.31 μB, though the crystal isn't a magnet. It tends to overstate metals' magnetism.", "r2SCAN": 29.0, "PBEsol": 32.0, "RPBE": 25.7, "r2SCAN+rVV10": 30.9}], "agreement": {"margin": 0.3, "all methods": {"on_each_member's_sign": {"agree": 2, "disagree": 0}, "on_each_pair's_order": {"agree": 1, "disagree": 0}}, "PBEsol against r2SCAN": {"on_each_member's_sign": {"agree": 2, "disagree": 0}, "on_each_pair's_order": {"agree": 1, "disagree": 0}, "mean_difference": 2.2, "mean_absolute_difference_as_percent_of_the_mean_size": 7.3, "mean_absolute_difference_in_changes_between_members_as_percent_of_their_mean_size": 76.2}, "RPBE against r2SCAN": {"on_each_member's_sign": {"agree": 2, "disagree": 0}, "on_each_pair's_order": {"agree": 1, "disagree": 0}, "mean_difference": -4.05, "mean_absolute_difference_as_percent_of_the_mean_size": 13.5, "mean_absolute_difference_in_changes_between_members_as_percent_of_their_mean_size": 71.4}, "r2SCAN+rVV10 against r2SCAN": {"on_each_member's_sign": {"agree": 2, "disagree": 0}, "on_each_pair's_order": {"agree": 1, "disagree": 0}, "mean_difference": 1.8, "mean_absolute_difference_as_percent_of_the_mean_size": 6.0, "mean_absolute_difference_in_changes_between_members_as_percent_of_their_mean_size": 9.5}}}, {"quantity": "Griffith's toughness at its least, in MPa√m", "methods_and_checks": ["The work of separation is the energy to part the crystal at a cut, per unit area, and so is the sum of the two new faces' energies. The rigid one moves the two sides apart with no atom relaxed, and the traction is its slope with the opening. r²SCAN relaxed a member in VASP 6.6.1 (a patched build), and any other functional is a single point on its structures, strained to its own lattice but for HSE06 and r²SCAN+rVV10. The main method missed its check against published measurements, most of them taken from abstracts or at second hand: Griffith's toughness was off by 64% (1.3 MPa√m) at the median of 12 measured planes of metallic crystals, and too low in 9, as plastic flow adds to the real one, and the order was right in 60% of the pairs whose measurements differ by over 30%. The plane of lowest toughness was one that is seen to cleave most readily in 36 of 47 crystals."], "members": [{"member": "Ni2Si", "note": "No wider cell was searched.", "r2SCAN": 1.01}, {"member": "Rh2Si", "note": "No wider cell was searched. From either of two starts, a single point for PBEsol's value kept under half the moments of the state that it repeats, so it may be another magnetic state's. From either of two starts, a single point for RPBE's value kept under half the moments of the state that it repeats, so it may be another magnetic state's. r²SCAN gave the host's atoms at the faces moments of up to 0.31 μB, though the crystal isn't a magnet. It tends to overstate metals' magnetism.", "r2SCAN": 0.97}]}]}